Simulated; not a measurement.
{"formula": "Ag2Mo3O10", "space_group": "C2/m", "property": "elastic stiffness", "method": {"name": "r²SCAN, from the stresses under small strains with the atoms relaxed, at 0 K", "program": "dft", "known_error": "In our tests of r²SCAN on semiconductors and insulators without moments, the bulk modulus was typically 6% from the measured one (167 crystals), and the shear modulus 4%, mostly too high (57). The strained cells have tetrahedra with Blöchl's correction."}, "notes": ["The remaining notes are on the crystal's structure and ground state.", "r²SCAN puts Cu's and Ag's filled d levels too high, so such a compound's gap is typically 0.8 to 1.5 eV too narrow, and can close."], "caution": "Some of these results are doubtful; see the notes after them.", "structure": {"cell": {"a": 17.953, "b": 5.85, "c": 9.602, "beta": 113.36}, "sites": [["Ag", "4i", 0.0315, 0, 0.3694], ["Ag", "4i", 0.2445, 0, 0.534], ["Mo", "4g", 0, 0.2534, 0], ["Mo", "4i", 0.3131, 0, 0.984], ["Mo", "4i", 0.4004, 0, 0.4329], ["O", "4e", 0.25, 0.25, 0], ["O", "4h", 0, 0.3015, 0.5], ["O", "4i", 0.0353, 0, 0.1429], ["O", "4i", 0.2807, 0, 0.7923], ["O", "4i", 0.3595, 0, 0.2334], ["O", "4i", 0.4636, 0, 0.8561], ["O", "8j", 0.0996, 0.2793, 0.982], ["O", "8j", 0.1439, 0.271, 0.5041]], "relaxed_in": "r²SCAN", "starting_structure": "a calculated one from the Alexandria database"}, "values": {"bulk_modulus_GPa": null, "shear_modulus_GPa": null, "young_modulus_GPa": null, "poisson_ratio": null, "elastically_stable": null, "elastic_constants_GPa": null, "density_g_per_cm3": 4.76}, "ground_state": {"method": "r²SCAN", "program": "dft", "energy_above_hull_meV_per_atom": 128, "magnetic_order": "none"}, "notes_on_the_results": {"notes": ["A strain of about 1% moves atoms by up to 2.05 Å, and that cell ends about 36 meV per atom below the relaxed crystal. So the crystal is unstable, or only a small barrier keeps it from a lower structure, and there are no reliable elastic constants. Atoms of the site O8, counting that element's sites in the structure's order, move furthest, one of them roughly along [121], under the strain ε₅ = +1.5%, ε₆ = −1.5% (x along a and y in the plane of a and b).", "A linear fit to the stresses all the same gives, in GPa, C₁₁ = 213, C₁₂ = 26.9, C₁₃ = 27.0, C₂₂ = 161, C₂₃ = 51.1, C₃₃ = 60.3, C₄₄ = −31.0, C₅₅ = −10.9, C₆₆ = −47.3, C₁₅ = 70.6, C₂₅ = 20.0, C₃₅ = 10.1, C₄₆ = 8.2 (atoms relaxed under strains of about 1%, x along a and y in the plane of a and b). By those the crystal would be mechanically unstable, but such a fit can't show that it is. These numbers may be far off, and don't count as results.", "That fit includes the lower structure's stress, so its numbers aren't this crystal's."]}, "run_times": {"this_property": ["r²SCAN relaxation in a fixed cell for the elastic constants, 8 runs (30 atoms, 600 k-points): from 52 s (10 steps) to 3.4 min (21 steps) on 16 vCPUs, summing to 17 min."]}}